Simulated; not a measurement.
{"formula": "MnRh4Sn2", "space_group": "R-3m", "property": "magnetic ground state among collinear orders", "method": {"name": "r²SCAN", "program": "dft", "known_error": "On metals of V to Ni other than oxides and halides in our tests, it told rightly whether a magnet has a net moment or is an antiferromagnet in 82 of 96, made strong magnets' net moments 14% too large on average, and gave moments to 13 of 22 that have no magnetic order. Its competing phases and elements may have used any of our builds. Put on one zero, their energies agreed within 0.13 meV per atom in nine of ten, but about one magnetic run in fifty ended in another state."}, "notes": ["The moments are spins alone, and a site's is that within a sphere whose radius is about 0.4 of its atom's shortest bond.", "A label such as Rh1 counts that element's sites, in the structure's order.", "The values with spin–orbit coupling rest on a further run, with no atom moved and the spins started along c. All the others leave it out.", "Plain r²SCAN's moments in the antiferromagnetic metals that we tested were about right where the measured ones are large, but 1 to 2 μB too high where those are about 2 μB or less. Plain r²SCAN also gives moments, small or large, to many metals that have no magnetic order."], "caution": "Some of these results are doubtful; see the notes after them.", "values": {"magnetic_order": "antiferromagnetic", "kind_of_order_is_decided_in_this_method": true, "net_moment_μB_per_formula_unit": 0.0, "site_moments_μB": {"Mn": [3.93, -3.93], "Rh1": [0.12, -0.12], "Rh2": [0.28, -0.28]}, "with_spin_orbit": {"sizes_of_spin_moments_μB": {"Mn": 3.92, "Rh": {"from": 0.11, "to": 0.28}}}, "without_it_on_the_same_k_points": {"sizes_of_spin_moments_μB": {"Mn": 3.93, "Rh": {"from": 0.11, "to": 0.29}}}, "list_of_orders": [{"order": "the ground state's order (spins opposed in none of the Mn–Mn pairs at 4.34 Å and all at 7.55 Å)", "energy_meV_per_magnetic_atom": -34}, {"order": "parallel spins", "energy_meV_per_magnetic_atom": 0}, {"order": "spins opposed in 2/3 of the Mn–Mn pairs at 4.34 Å and 1/3 at 7.55 Å", "energy_meV_per_magnetic_atom": 8.5}, {"order": "spins opposed in 2/3 of the Mn–Mn pairs at 4.34 Å and 2/3 at 7.55 Å", "energy_meV_per_magnetic_atom": 13.8}]}, "structure": {"cell": {"a": 4.343, "c": 21.352}, "sites": [["Mn", "3a", 0, 0, 0], ["Rh", "6c", 0, 0, 0.1239], ["Rh", "6c", 0, 0, 0.3738], ["Sn", "6c", 0, 0, 0.2466]], "relaxed_in": "r²SCAN", "starting_structure": "a calculated one from the Alexandria database"}, "ground_state": {"method": "r²SCAN", "program": "dft", "energy_above_hull_meV_per_atom": 71}, "notes_on_the_results": {"notes": ["By their coarse meshes of k-points, the list's energies can be several meV off.", "Spins are parallel out to 7.52 Å, and opposed in all of the Mn–Mn pairs at 7.55 Å and in none at 8.69 Å. The spins form alternating (001) layers, 7.1 Å apart.", "This is the lowest state found from four collinear starts. The list's distances and energies, per Mn, are from rougher runs with fewer k-points, on the structure relaxed from parallel spins. With the full k-points, and relaxed only where that promised a gain, this state lies 26 meV per Mn below parallel spins. Relaxing this order promised next to no gain, so its structure is the one to which the parallel start relaxed."]}}